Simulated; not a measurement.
{"formula": "RbAg2SbS4", "space_group": "P3_221", "property": "a U for most anions' p and metals' d shells, and the gap", "method": {"name": "ACBN0, starting from the crystal as relaxed in r²SCAN+rVV10", "program": "Octopus 16.4; Quantum ESPRESSO 7.5", "run_in": "PBEsol+U by ACBN0", "as_run": ["Octopus calculated a U, less its J, for each shell below, from its own orbitals and occupations by ACBN0, self-consistently in PBEsol, without spin or spin–orbit coupling and with no atom moved."], "by_quantity": ["band gap: PBEsol with ACBN0's U's"], "in_general": "ACBN0 gives most anions' p shells and most metals' filled or filling d shells a U, from their Hartree–Fock energy, self-consistently in PBEsol without spin–orbit coupling. Its orbitals aren't orthogonalised, which can change gaps by 1 eV. A magnet starts from its ground state's order, and its orbitals' states aren't searched. On 67 crystals, four magnetic, our tests missed measured gaps by 0.5 eV on average, and by up to 2.4. Octopus calculates the U's and the bands, and Quantum ESPRESSO checks the gap with the same U's. Our own scripts read the gaps from them."}, "notes": ["Octopus calculated a U, less its J, for each shell below, from its own orbitals and occupations by ACBN0, self-consistently in PBEsol, without spin or spin–orbit coupling and with no atom moved.", "The band edges were sought on the k-mesh, and at the ground state's own edges and nearest valleys."], "values": {"band_gap_by_ACBN0_in_eV": 1.36, "mean_U_of_the_most_electronegative_anion's_p_shell_by_ACBN0_in_eV": 2.5}, "structure": {"cell": {"a": 6.617, "c": 16.616}, "sites": [["Rb", "3a", 0.4462, 0, "2/3"], ["Ag", "6c", 0.0952, 0.3912, 0.5719], ["Sb", "3b", 0.2795, 0, "1/6"], ["S", "6c", 0.0189, 0.4969, 0.948], ["S", "6c", 0.0948, 0.7605, 0.5071]], "relaxed_in": "r²SCAN+rVV10", "starting_structure": "a measured one from the Crystallography Open Database"}, "notes_on_the_results": {"notes": ["Hubbard U: Ag 4d 7.39, Sb 4d 18.27, S1 3p 2.50 and S2 3p 2.50 eV. No other shell gets one. A state counts towards a U by its share on that shell, so the U is smaller, often by half, where the shell's band mixes with another.", "Band gap: those U's give 1.36 eV (Quantum ESPRESSO, which checks it, gives 1.38 eV). It is indirect, and the least direct one is 1.48 eV. In plain PBEsol, on the same structure, the gap is 0.60 eV."]}, "run_times": {"this_calculation": ["Octopus, PBEsol ACBN0 self-consistent DFT+U ground state with a second run without U (24 atoms, 2×2×2 k-mesh, 40×40×98 real-space grid): 2.3 h on 32 vCPUs (AMD EPYC)."]}}